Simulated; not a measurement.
{"formula": "Lu5Sn3O", "space_group": "I4/mcm", "property": "relaxed structure and formation energy", "method": {"name": "r²SCAN", "program": "dft", "known_error": "On alloys and other crystals with few anions or none in our tests, it missed measured formation enthalpies by 0.05 eV per atom and volumes by 1.5% on average. Its competing phases and elements may have used any of our builds. Put on one zero, their energies agreed within 0.13 meV per atom in nine of ten, but about one magnetic run in fifty ended in another state."}, "notes": ["A learned potential took the relaxation's first steps, and DFT finished it. No distortion of lower symmetry was looked for, except any that an order of spins or orbitals brings, so the crystal may be unstable against one.", "The values with spin–orbit coupling rest on a further run, with no atom moved and the spins started along c. All the others leave it out.", "The hull is built from a list of measured and predicted phases of these elements, in the same method. Most of those were relaxed by a learned potential and then loosely by DFT, which in a few left the potential's cell as it was.", "The states at the Fermi level are averaged over about 0.1 eV.", "A label such as Lu1 counts that element's sites, in the structure's order.", "The formation energy is relative to hcp Lu (ferromagnetic in r²SCAN, unlike the real metal; the moments lower that metal by about 25 meV per Lu atom), grey Sn and O₂ molecules.", "Our list of phases has no other structure of this formula, so none was compared."], "caution": "Some of these results are doubtful; see the notes after them.", "structure": {"cell": {"a": 7.97, "c": 13.491}, "sites": [["Lu", "4c", 0, 0, 0], ["Lu", "16l", 0.1508, 0.6508, 0.1499], ["Sn", "4a", 0, 0, 0.25], ["Sn", "8h", 0.353, 0.853, 0], ["O", "4b", 0, 0.5, 0.25]], "relaxed_in": "r²SCAN", "before_relaxation": {"source": "a guess, made by putting other elements into another crystal's structure, and relaxing or resizing it with learned potentials", "space_group": "I4/mcm", "cell": {"a": 7.96, "c": 13.404}, "sites": [["Lu", "4c", 0, 0, 0], ["Lu", "16l", 0.1496, 0.6496, 0.1486], ["Sn", "4a", 0, 0, 0.25], ["Sn", "8h", 0.3498, 0.8498, 0], ["O", "4b", 0, 0.5, 0.25]]}}, "values": {"formation_energy_eV_per_atom": -1.324, "energy_above_hull_meV_per_atom": 0, "cohesive_energy_eV_per_atom": 5.13, "band_gap_eV": 0.0, "states_at_fermi_level_per_eV_per_atom": 0.39, "unenhanced_sommerfeld_coefficient_mJ_per_K2_per_mol_of_atoms": 0.92, "density_g_per_cm3": 9.67, "volume_Å3_per_atom": 23.8, "magnetic_order": "ferromagnetic", "kind_of_order_is_decided_in_this_method": false, "net_moment_μB_per_formula_unit": 1.08, "formation_energy_with_spin_orbit_eV_per_atom": -1.325, "band_gap_with_spin_orbit_eV": 0.0, "states_at_fermi_level_with_spin_orbit_per_eV_per_atom": 0.4, "dimensions_of_bonding": 3, "is_polar": false, "nearest_neighbours_Å": {"Lu–O": 2.17, "Lu–Sn": 3.05}, "neighbours": {"Lu1": "6 Sn (4 at 3.05 and 2 at 3.37 Å) and 8 Lu at 3.64 Å", "Lu2": "1 O at 2.17 Å, 5 Sn (1 at 3.05, 2 at 3.12 and 2 at 3.32 Å) and 6 Lu at 3.40 to 3.64 Å", "Sn1": "10 Lu (8 at 3.32 and 2 at 3.37 Å)", "Sn2": "8 Lu (4 at 3.05 and 4 at 3.12 Å) and 1 Sn at 3.31 Å", "O": "4 Lu at 2.17 Å [OLu₄ tetrahedron, angles 103 to 113°]"}, "lowest_mixture_of_other_formulas": [{"formula": "Lu4Sn3", "space_group": "I-43d", "share_of_atoms": 0.518, "formation_energy_eV_per_atom": -0.732, "structure_is_by_analogy": true}, {"formula": "Lu5Sn3", "space_group": "P6_3/mcm", "share_of_atoms": 0.296, "formation_energy_eV_per_atom": -0.742, "structure_is_from": "the Materials Project"}, {"formula": "Lu2O3", "space_group": "Ia-3", "share_of_atoms": 0.185, "formation_energy_eV_per_atom": -3.86, "structure_is_from": "the Materials Project"}], "energy_above_that_mixture_meV_per_atom": -10}, "notes_on_the_results": {"notes": ["The relaxed crystal is itself among the listed phases, one built by analogy with a form of Ce₅Pb₃O.", "The magnetic order is undecided, since a rougher run with opposed spins, which are slight within the atomic spheres, ended near or below parallel spins and wasn't followed up. DFT often gives a metal weak moments that the real one lacks, so this one's may not be real."]}, "run_times": {"relaxation_and_ground_state": ["The learned potential PET-MAD, first guess at the structure, which DFT may not use (18 atoms): 11 s on 4 vCPUs (AMD EPYC).", "r²SCAN single point, 6 runs (18 atoms): from 10 s (75 k-points, light settings) to 41 s (200 k-points) on 4 vCPUs (AMD EPYC), summing to 2.9 min.", "r²SCAN single point, 5 runs (18 atoms, spin-polarised): from 18 s (75 k-points, light settings) to 34 s (200 k-points) on 16 vCPUs (AMD EPYC), summing to 2.0 min.", "r²SCAN relaxation, 3 runs (18 atoms): from 10 s (5×5×5 k-mesh, 4 steps) to 49 s (200 k-points, spin-polarised, 4 steps) on 16 vCPUs (AMD EPYC), summing to 98 s.", "r²SCAN single point with band energies (18 atoms, 200 k-points, bands at 70 k-points, spin-polarised): 59 s on 16 vCPUs (AMD EPYC).", "r²SCAN single point with density of states (18 atoms, 75 k-points, 600-point k-mesh for the density of states, spin-polarised): 37 s on 16 vCPUs (AMD EPYC).", "r²SCAN+SOC single point with density of states (18 atoms, 75 k-points, 600-point k-mesh for the density of states): 91 s on 16 vCPUs (AMD EPYC).", "Together these used 2.0 vCPU-hours."]}}